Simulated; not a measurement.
{"material": "amorphous SiO₂/largely crystalline HfO₂ with an oxide layer of 75% Cs and 25% Mg", "family": "dipole layers between amorphous silica and largely crystalline hafnia", "design": {"dopant": "Cs", "codopant": "Mg", "share": 25}, "added_cations_1e14_per_cm2": {"Cs": 5.44, "Mg": 1.81}, "method": "Learned potentials made this structure. NEP89 quenched the two films, and PET-MAD relaxed them, and then, with every mass set to 25 u, melted the middle of the stack at 5000 K, held it at 3200 K for 4.5 ps, cooled it to 1400 K in 9 ps and then to 100 K, and relaxed it. r²SCAN at 500 eV (PAW, Γ point, dipole correction) then relaxed it for up to 12 steps, towards 0.12 eV/Å. Atoms tagged 0 stayed where the potentials put them, and those tagged 2 moved as one body. The undoped stacks' and crystalline oxides' values were calculated beforehand in the DFT code, with the same PAW files. A threshold shift is the vacuum step of a blank, which is the same stack with a layer of HfO₂, less this stack's.", "check_against_measurements": "This method missed its check: for six elements, differences between mean shifts were 0.32 V off, where 0.25 was allowed and predicting no change gives 0.44. That supports a large change's direction, and not its size. The other quantities are unchecked. No measured shift was compared for Cs.", "limits": "There is no silicon channel, gate metal or fixed charge, and the layer was put at the interface by hand. The potentials have no explicit long-range electrostatics. PET-MAD's energies favour large dipoles more than r²SCAN's do, so it probably exaggerates differences between layers. The slab's free faces can set its gap. The melt's height is fixed by an assumed volume for each oxide, which the added thickness mostly repeats.", "note": "This is one small glass. Its step scatters from glass to glass by 0.6 to 1.2 V, depending on the layer, so only the mean of many is a prediction. A state's shares are as the DFT code divides it among the atoms, and another division would give other shares.", "zero_of_the_shifts": "The blank only adds HfO₂ to HfO₂, which should shift nothing, yet its vacuum step lies 0.26 ± 0.05 V from that of the stack with no layer, for an unknown cause. So the zero of these shifts is unsure by about that much, and those from the blank were mostly more negative than the measured ones.", "threshold_shift_of_all_cells_V": {"mean": -1.752, "standard_error": 0.116, "cells": 122, "mean_from_the_stack_with_no_layer": -1.481}, "r2SCAN": {"vacuum_step_hafnia_less_silica_eV": 0.379, "slab_gap_eV": 3.549, "highest_filled_state_shares": {"O": 0.96, "Si": 0.0, "Hf": 0.04, "Cs": 0.0, "Mg": 0.0}, "lowest_empty_state_shares": {"O": 0.59, "Si": 0.13, "Hf": 0.01, "Cs": 0.21, "Mg": 0.06}, "threshold_shift_V": -1.972, "largest_force_left_eV_per_angstrom": 0.092, "dopants": {"Cs": {"effective_coordination_number": 4.95, "oxygen_bond_angstrom": 3.06, "share_of_its_oxygens_on_Si": 0.35, "share_of_its_oxygens_on_Hf": 0.65}, "Mg": {"effective_coordination_number": 3.4, "oxygen_bond_angstrom": 1.921, "share_of_its_oxygens_on_Si": 0.71, "share_of_its_oxygens_on_Hf": 0.29}}, "Si_O_Si_bridges": 46, "oxygens_on_one_Si": 4, "O_O_bonds": 0}, "structure_from_the_learned_potentials": {"cell_angstrom": [10.5, 10.5, 30.0], "elements": "O O O Si O O Si O O Si Si Si O O Si Si O Si O Si O Si Si Si O O Si O Si O O O Si Si O O Si O O Si O O Si O O O O O O O O O O Si O Si Si O O Si O O O O O O O O Si O O O O O O O Hf Hf Hf Hf Hf Hf O Hf O Hf O O O O Hf O Hf O O O Hf O O Hf O O O O O O Hf Hf O O O O Hf Hf O O O O O O O O O O Hf O O O O O Hf Hf Hf Hf O Hf O Hf O O O O O Hf O O Cs Cs Mg O O Cs Cs O Mg Cs Cs", "tags": "1001000010000011101111011111001000101000010000101111001100011000011101012112222121111112122211222211221111112121212121112122212122112222121212211111111111111", "positions_angstrom": [[1.322, 10.39, 12.771], [1.394, 6.51, 7.511], [8.62, 4.161, 5.254], [0.319, 6.684, 11.147], [8.257, 10.079, 8.794], [5.277, 7.773, 5.726], [3.845, 8.242, 6.294], [9.301, 0.424, 6.692], [5.224, 8.473, 10.08], [4.896, 7.31, 9.004], [1.675, 0.043, 8.88], [8.517, 4.153, 8.382], [9.757, 8.275, 7.425], [2.667, 0.768, 7.843], [8.438, 9.985, 10.423], [7.094, 2.294, 11.091], [5.834, 2.084, 12.118], [6.628, 7.547, 6.58], [4.211, 6.103, 9.864], [1.754, 1.13, 11.806], [4.215, 1.902, 10.076], [7.288, 7.586, 12.286], [4.367, 3.67, 6.297], [4.71, 8.659, 11.593], [9.967, 9.992, 10.974], [9.74, 5.6, 11.757], [8.296, 5.047, 11.258], [0.387, 7.903, 12.229], [2.022, 5.938, 6.129], [6.277, 7.185, 8.147], [5.791, 8.124, 12.681], [3.202, 4.806, 6.162], [3.911, 0.792, 6.832], [8.727, 9.536, 7.343], [6.536, 2.7, 9.621], [3.847, 7.892, 7.898], [10.498, 9.492, 12.451], [3.892, 2.138, 5.874], [4.679, 3.568, 7.886], [0.535, 7.675, 8.232], [0.061, 2.708, 6.423], [7.967, 3.514, 11.76], [7.195, 4.681, 5.924], [7.486, 8.92, 6.512], [1.434, 8.998, 8.476], [0.747, 5.16, 5.412], [8.05, 7.345, 13.642], [3.81, 9.864, 6.051], [10.432, 7.182, 9.665], [7.808, 0.857, 11.04], [7.114, 6.074, 11.654], [3.217, 1.72, 12.452], [7.202, 4.192, 7.462], [10.064, 4.243, 6.074], [7.834, 8.64, 11.145], [3.328, 6.114, 11.273], [5.148, 2.332, 8.815], [7.341, 6.294, 5.863], [0.371, 0.977, 8.678], [4.505, 1.331, 11.567], [2.108, 0.33, 10.415], [2.702, 7.331, 5.539], [9.688, 4.899, 7.525], [8.979, 2.593, 8.499], [5.714, 4.137, 5.446], [1.726, 5.917, 11.022], [3.706, 4.975, 12.309], [8.317, 5.009, 9.681], [9.943, 1.676, 7.547], [3.429, 7.688, 11.824], [5.21, 1.019, 7.828], [4.6, 10.243, 11.78], [9.98, 0.872, 24.746], [6.907, 7.907, 19.596], [8.45, 3.013, 18.652], [1.231, 3.265, 22.73], [2.983, 4.682, 23.211], [1.231, 2.02, 24.318], [8.236, 7.264, 24.321], [9.836, 4.438, 18.543], [6.483, 4.683, 23.211], [8.268, 9.213, 20.529], [4.571, 10.048, 18.888], [1.055, 8.662, 20.228], [8.383, 5.667, 19.37], [2.04, 3.547, 16.754], [1.711, 9.433, 18.532], [8.242, 8.514, 22.739], [2.819, 5.393, 17.221], [1.232, 5.793, 22.931], [9.984, 9.928, 23.224], [1.234, 8.514, 22.738], [1.443, 2.955, 20.649], [10.103, 9.692, 21.237], [9.987, 8.561, 24.7], [2.982, 8.563, 24.694], [8.232, 2.017, 24.316], [2.98, 3.315, 24.686], [1.433, 4.104, 18.971], [4.862, 3.296, 20.662], [9.981, 3.313, 24.691], [4.731, 0.544, 22.927], [0.979, 1.305, 19.746], [1.551, 6.81, 19.924], [8.411, 0.51, 19.758], [6.663, 6.237, 17.45], [6.332, 5.882, 19.402], [2.948, 5.613, 19.226], [4.734, 5.797, 22.923], [4.806, 4.44, 18.996], [6.48, 3.314, 24.682], [0.093, 3.403, 16.862], [2.98, 9.931, 23.22], [8.452, 7.241, 17.876], [2.987, 6.12, 24.739], [6.361, 2.101, 20.407], [8.234, 0.541, 22.932], [9.995, 3.678, 20.726], [4.463, 7.005, 19.666], [3.35, 1.975, 20.392], [2.982, 0.874, 24.742], [6.346, 4.731, 21.122], [1.23, 0.542, 22.933], [4.729, 3.27, 22.728], [6.482, 9.932, 23.22], [6.405, 9.83, 21.188], [6.484, 6.12, 24.738], [9.818, 6.006, 17.21], [8.238, 3.265, 22.73], [8.235, 5.794, 22.927], [8.298, 2.326, 20.487], [2.773, 0.576, 18.989], [4.73, 2.02, 24.312], [4.735, 7.267, 24.317], [9.983, 6.118, 24.744], [9.984, 4.68, 23.216], [9.598, 8.327, 19.213], [1.234, 7.265, 24.322], [2.997, 4.492, 21.06], [6.485, 8.562, 24.691], [2.926, 9.569, 20.963], [4.733, 8.519, 22.735], [6.48, 0.874, 24.74], [4.818, 8.867, 20.442], [8.113, 8.726, 16.582], [0.963, 2.494, 11.943], [6.218, 1.543, 17.527], [9.695, 2.5, 14.168], [2.439, 3.578, 12.9], [2.192, 3.7, 14.805], [2.849, 1.801, 17.395], [5.629, 5.128, 14.552], [4.819, 8.27, 16.656], [9.542, 9.787, 13.685], [8.48, 8.726, 14.787], [1.103, 6.693, 15.075], [9.998, 0.449, 17.362]]}, "structure_after_r2SCAN": {"cell_angstrom": [10.5, 10.5, 30.0], "elements": "O O O Si O O Si O O Si Si Si O O Si Si O Si O Si O Si Si Si O O Si O Si O O O Si Si O O Si O O Si O O Si O O O O O O O O O O Si O Si Si O O Si O O O O O O O O Si O O O O O O O Hf Hf Hf Hf Hf Hf O Hf O Hf O O O O Hf O Hf O O O Hf O O Hf O O O O O O Hf Hf O O O O Hf Hf O O O O O O O O O O Hf O O O O O Hf Hf Hf Hf O Hf O Hf O O O O O Hf O O Cs Cs Mg O O Cs Cs O Mg Cs Cs", "tags": "1001000010000011101111011111001000101000010000101111001100011000011101012112222121111112122211222211221111112121212121112122212122112222121212211111111111111", "positions_angstrom": [[1.319, 10.408, 12.746], [1.394, 6.51, 7.511], [8.62, 4.161, 5.254], [0.322, 6.692, 11.154], [8.257, 10.079, 8.794], [5.277, 7.773, 5.726], [3.845, 8.242, 6.294], [9.301, 0.424, 6.692], [5.216, 8.49, 10.065], [4.896, 7.31, 9.004], [1.675, 0.043, 8.88], [8.517, 4.153, 8.382], [9.757, 8.275, 7.425], [2.667, 0.768, 7.843], [8.441, 9.984, 10.419], [7.087, 2.29, 11.083], [5.832, 2.08, 12.11], [6.628, 7.547, 6.58], [4.201, 6.111, 9.85], [1.75, 1.142, 11.778], [4.213, 1.909, 10.07], [7.312, 7.584, 12.269], [4.367, 3.67, 6.297], [4.737, 8.67, 11.592], [9.979, 10.007, 10.927], [9.732, 5.604, 11.734], [8.283, 5.061, 11.242], [0.376, 7.935, 12.204], [2.022, 5.938, 6.129], [6.277, 7.185, 8.147], [5.839, 8.168, 12.671], [3.202, 4.806, 6.162], [3.911, 0.792, 6.832], [8.727, 9.536, 7.343], [6.54, 2.689, 9.603], [3.847, 7.892, 7.898], [10.486, 9.525, 12.419], [3.892, 2.138, 5.874], [4.679, 3.568, 7.886], [0.535, 7.675, 8.232], [0.061, 2.708, 6.423], [7.97, 3.517, 11.714], [7.195, 4.681, 5.924], [7.486, 8.92, 6.512], [1.434, 8.998, 8.476], [0.747, 5.16, 5.412], [8.126, 7.355, 13.593], [3.81, 9.864, 6.051], [10.451, 7.163, 9.657], [7.798, 0.852, 11.029], [7.099, 6.084, 11.627], [3.204, 1.734, 12.438], [7.202, 4.192, 7.462], [10.064, 4.243, 6.074], [7.85, 8.625, 11.105], [3.352, 6.114, 11.282], [5.148, 2.332, 8.815], [7.341, 6.294, 5.863], [0.371, 0.977, 8.678], [4.495, 1.338, 11.565], [2.129, 0.318, 10.402], [2.702, 7.331, 5.539], [9.688, 4.899, 7.525], [8.979, 2.593, 8.499], [5.714, 4.137, 5.446], [1.737, 5.932, 11.067], [3.752, 4.957, 12.277], [8.304, 5.027, 9.661], [9.943, 1.676, 7.547], [3.474, 7.682, 11.836], [5.21, 1.019, 7.828], [4.593, 10.251, 11.792], [9.9, 1.028, 24.546], [6.815, 8.072, 19.427], [8.32, 3.218, 18.455], [1.15, 3.421, 22.53], [2.903, 4.838, 23.011], [1.15, 2.175, 24.118], [8.156, 7.42, 24.121], [9.724, 4.633, 18.369], [6.402, 4.839, 23.01], [8.193, 9.406, 20.353], [4.494, 10.192, 18.691], [0.968, 8.828, 20.034], [8.276, 5.86, 19.187], [1.94, 3.691, 16.634], [1.625, 9.6, 18.333], [8.162, 8.669, 22.538], [2.781, 5.533, 17.026], [1.152, 5.948, 22.73], [9.903, 10.084, 23.024], [1.154, 8.67, 22.537], [1.348, 3.119, 20.453], [10.027, 9.859, 21.036], [9.906, 8.716, 24.5], [2.902, 8.718, 24.494], [8.151, 2.173, 24.116], [2.9, 3.471, 24.486], [1.345, 4.278, 18.769], [4.769, 3.448, 20.468], [9.901, 3.469, 24.491], [4.651, 0.7, 22.727], [0.895, 1.469, 19.555], [1.458, 6.98, 19.704], [8.346, 0.723, 19.602], [6.536, 6.407, 17.272], [6.219, 6.042, 19.221], [2.865, 5.777, 19.05], [4.653, 5.952, 22.722], [4.718, 4.597, 18.807], [6.399, 3.47, 24.482], [-0.015, 3.598, 16.69], [2.9, 10.086, 23.02], [8.312, 7.442, 17.732], [2.906, 6.276, 24.539], [6.24, 2.242, 20.158], [8.154, 0.696, 22.731], [9.901, 3.865, 20.512], [4.372, 7.163, 19.488], [3.254, 2.142, 20.211], [2.901, 1.03, 24.542], [6.288, 4.854, 20.918], [1.149, 0.698, 22.733], [4.649, 3.426, 22.527], [6.401, 10.087, 23.019], [6.325, 10.006, 20.986], [6.403, 6.276, 24.538], [9.688, 6.226, 17.036], [8.157, 3.421, 22.529], [8.154, 5.949, 22.727], [8.163, 2.541, 20.302], [2.702, 0.726, 18.833], [4.65, 2.176, 24.112], [4.654, 7.422, 24.117], [9.902, 6.274, 24.543], [9.903, 4.836, 23.015], [9.506, 8.52, 19.016], [1.153, 7.421, 24.122], [2.908, 4.66, 20.854], [6.404, 8.718, 24.491], [2.844, 9.734, 20.75], [4.652, 8.674, 22.535], [6.399, 1.029, 24.54], [4.751, 9.021, 20.258], [7.903, 8.956, 16.467], [0.955, 2.504, 11.843], [6.201, 1.548, 17.337], [9.662, 2.651, 14.109], [2.402, 3.627, 12.811], [2.088, 3.796, 14.678], [2.76, 1.946, 17.233], [5.434, 5.07, 14.922], [4.644, 8.436, 16.464], [9.494, 9.86, 13.608], [8.408, 8.813, 14.709], [1.041, 6.863, 15.072], [9.927, 0.608, 17.213]]}, "run_times": ["melt and quench of 2 cells with the learned potential PET-MAD, 64 runs (157 atoms): 2,923 to 5,324 s each on 4 vCPUs (AMD EPYC, Intel Xeon).", "r²SCAN relaxation, 126 runs (157 atoms): 111 to 1,093 s each on 16 vCPUs (AMD EPYC, Intel Xeon).", "HSE06 single point, 4 runs (157 atoms): 379 to 848 s each on 16 vCPUs (AMD EPYC, Intel Xeon)."]}